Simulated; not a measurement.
{"formula": "Ba2PdF6", "space_group": "Cmce", "property": "vacancy", "of": {"defect": "Pd vacancy", "charge": 0}, "method": {"name": "r²SCAN supercell, relaxed in a fixed cell", "program": "dft", "known_error": "In 25 pure metals the vacancy's energy was 0.3 eV from the measured one on average and up to 1.1 eV off, and five vacancies other than O's in compounds with a gap were 0.2 to 1.1 eV too low; no alloy or metallic compound was checked, and of magnetic compounds only two oxides, whose O vacancies were 0.3 and 0.9 eV too high."}, "notes": ["Only the neutral defect was calculated, though in a crystal with a gap a charged one may cost less.", "The remaining notes are on the crystal's structure and ground state.", "In our tests on compounds of Rh, Ir, Pd, Pt or Au with oxygen or a halogen, the gap in r²SCAN was typically 30 to 50% narrower than HSE06's, which may itself be too wide."], "values": {"formation_energy_with_its_atom_put_in_its_element_eV": null, "element_as": null, "change_of_net_moment_muB": null}, "structure": {"cell": {"a": 17.09, "b": 6.199, "c": 6.193}, "sites": [["Ba", "8d", 0.3396, 0, 0], ["Pd", "4a", 0, 0, 0], ["F", "8e", 0.25, 0.244, 0.25], ["F", "16g", 0.0825, 0.1581, 0.8416]], "relaxed_in": "r²SCAN", "starting_structure": "a measured one from the Crystallography Open Database"}, "ground_state": {"method": "r²SCAN", "program": "dft", "energy_above_hull_meV_per_atom": 0, "magnetic_order": "none"}, "notes_on_the_results": {"notes": ["Its energy isn't settled. Of the 35 atoms over 5.5 Å away, it moves 4 by more than the 0.5 Å that is allowed. The largest such move is F's 0.73 Å, so the supercell may be too small for it, or the crystal unstable. In a supercell of 72 atoms that repeats every 11.0 Å, the calculation gave 2.16 eV for the vacancy, against fcc Pd (space group Fm-3m, ferromagnetic in r²SCAN, unlike the real metal; the moments lower that metal by about 10 meV per Pd atom). The cell's net moment changed by 2.00 μB. A lone vacancy's energy in this crystal may be very different, so nothing here counts as a value. A learned potential (PET-OMat) gave DFT its first guess. Three further starting structures for DFT had a new bond between two of the vacancy's anions. Those gave no clearly lower form."]}, "run_times": {"this_property": ["The learned potential PET-OMat, relaxations of a supercell with a vacancy (71 atoms, 1 defect position): 99 s on 16 vCPUs (Intel Xeon).", "r²SCAN relaxation in a fixed cell, 13 runs (6 k-points): from 36 s (72 atoms, 7 steps) to 3.7 min (71 atoms, 26 steps) on 16 vCPUs, summing to 21 min.", "r²SCAN single point, 22 runs (71 atoms, spin-polarised): from 32 s (6 k-points) to 82 s (18 k-points) on 16 vCPUs (AMD EPYC), summing to 17 min.", "r²SCAN single point, 2 runs (18 atoms): 14 s (24 k-points) and 23 s (72 k-points) on 4 vCPUs (AMD EPYC).", "Together these used 11 vCPU-hours.", "Its runs, timed or not, include those on the perfect crystal, but not any shared ones behind its element's energy."]}}